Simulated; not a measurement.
{"formula": "Ga2GeTe", "space_group": "I-42d", "property": "Raman spectrum", "method": {"name": "harmonic modes at Γ, from force constants by displacements in r²SCAN+rVV10, and Born charges and Raman tensors by perturbation theory in r²SCAN, with Placzek's formula for a powder's areas at 532 nm and 300 K, off resonance", "program": "The DFT code, with our own scripts for the modes, their symmetries and their areas", "known_error": "In our tests on 40 insulators, half of 110 measured Raman lines were met within 1.4%, and nine in ten within 7%; the line of largest area was the one that is measured strongest in 8 of 10 crystals (whose spectra we took from memory), and no efficiency was set against a measured one."}, "notes": ["Strongest means of largest area. Widths aren't calculated, and a narrow line may stand taller.", "Only a few kinds of bond are examined in naming a mode's motion, so it may also stretch others.", "Polar modes are given at their transverse frequencies, with only the Raman area that is scattered within about 15 cm⁻¹ of those. Their longitudinal and oblique waves scatter at other frequencies, and are left out of the lines, the total and the shares.", "The values leave out spin–orbit coupling.", "The remaining notes are on the crystal's structure and ground state.", "Without spin–orbit coupling, a narrow gap in r²SCAN+rVV10 of a compound of Sb, Te, Hg or Tl can be too wide as well as too narrow.", "With spin–orbit coupling a gap in r²SCAN+rVV10 is usually too narrow, so it needn't be nearer the real one than the gap without."], "caution": "Some of these results are doubtful; see the notes after them.", "values": {"lines_allowed_by_symmetry": 13, "strongest_line_cm-1": 176, "strongest_line_percent_of_area": 31, "strongest_line_efficiency_1e-9_per_cm_per_sr": 6000, "total_efficiency_1e-9_per_cm_per_sr": 20000, "lines": [{"frequency_cm-1": 59, "symmetry": "E", "area_percent_of_strongest": 3, "kinetic_energy_and_motion": "Ga 52%, Te 37%"}, {"frequency_cm-1": 87, "symmetry": "E", "area_percent_of_strongest": 5, "kinetic_energy_and_motion": "Ga 57%, Ge 35%"}, {"frequency_cm-1": 89, "symmetry": "B1", "area_percent_of_strongest": 17, "kinetic_energy_and_motion": "Ga 45%, Te 41%"}, {"frequency_cm-1": 93, "symmetry": "B2", "area_percent_of_strongest": 3, "kinetic_energy_and_motion": "Ga 45%, Ge 29%, Te 26%"}, {"frequency_cm-1": 140, "symmetry": "E", "area_percent_of_strongest": 6, "kinetic_energy_and_motion": "Te 60%, Ge 23%, Ga 17%"}, {"frequency_cm-1": 147, "symmetry": "B1", "area_percent_of_strongest": "<1", "kinetic_energy_and_motion": "Te 59%, Ga 29%"}, {"frequency_cm-1": 160, "symmetry": "B2", "area_percent_of_strongest": 1, "kinetic_energy_and_motion": "Ga 64%, Te 36%"}, {"frequency_cm-1": 163, "symmetry": "E", "area_percent_of_strongest": 2, "kinetic_energy_and_motion": "Te 54%, Ga 45%"}, {"frequency_cm-1": 176, "symmetry": "A1", "area_percent_of_strongest": 100, "kinetic_energy_and_motion": "Ga 100%"}, {"frequency_cm-1": 231, "symmetry": "E", "area_percent_of_strongest": 51, "kinetic_energy_and_motion": "Ge 59%, Ga 38%; stretches Ga–Ge"}, {"frequency_cm-1": 244, "symmetry": "B1", "area_percent_of_strongest": 4, "kinetic_energy_and_motion": "Ge 73%, Ga 27%; stretches Ga–Ge"}, {"frequency_cm-1": 282, "symmetry": "E", "area_percent_of_strongest": 71, "kinetic_energy_and_motion": "Ga 50%, Ge 49%; stretches Ga–Ge"}, {"frequency_cm-1": 296, "symmetry": "B2", "area_percent_of_strongest": 64, "kinetic_energy_and_motion": "Ga 51%, Ge 49%; stretches Ga–Ge"}], "optical_modes_by_where_symmetry_allows_them": {"Raman": "A1 + 3B1", "Raman and infrared": "3B2 + 6E", "neither Raman nor infrared": "2A2"}, "mean_electronic_permittivity": 13.57}, "structure": {"cell": {"a": 5.934, "c": 11.879}, "sites": [["Ga", "8d", 0.2056, 0.25, 0.125], ["Ge", "4a", 0, 0, 0], ["Te", "4b", 0, 0, 0.5]], "relaxed_in": "r²SCAN+rVV10", "starting_structure": "a calculated one from the Alexandria database"}, "ground_state": {"method": "r²SCAN+rVV10", "program": "dft", "energy_above_hull_meV_per_atom": 0, "magnetic_order": "none"}, "notes_on_the_results": {"notes": ["The line at 282 cm⁻¹ is 71% as strong as the strongest, so the calculation's error could make them change places.", "In the vibration at 176 cm⁻¹, with the largest move of an atom taken as 0.1 Å, the first-order changes of length include +0.05 Å for Ga–Ge (2.43 Å long) and −0.06 Å for Ga–Te (2.73 Å long).", "With a least direct gap of only 0.78 eV in r²SCAN+rVV10, the Raman strengths are rough, and in our test a gap of 1.2 eV gave ZnO the wrong strongest line. They grow fast as a gap narrows, so any error in the gap shows in them, and a laser of 2.33 eV that is near the real gap, or above it, gives other strengths, by resonance.", "A separate calculation of its harmonic spectrum, by frozen waves, found no imaginary mode at its own wavevectors."]}, "run_times": {"this_property": ["r²SCAN+rVV10 finite-difference Γ-point phonons with their ground state (8 atoms, 200 k-points): 60 s on 16 vCPUs (AMD EPYC).", "r²SCAN DFPT permittivity and Born charges with their ground state (8 atoms, 200 k-points, further k-points of its own for the field's response): 8.3 min on 4 vCPUs (Intel Xeon Platinum 8259CL).", "r²SCAN DFPT Raman tensors and χ⁽²⁾ with their ground state (8 atoms, 4×4×4 k-mesh, 9×9×9 k-mesh for the density and further k-points of its own for the field's response): 15 min on 16 vCPUs (AMD EPYC).", "Together these used 4.7 vCPU-hours."]}}